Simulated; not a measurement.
{"formula": "OsSi", "space_group": "P2_13", "property": "an insulator's gap by self-consistent GW, the same whatever the starting functional", "method": {"name": "QSGW, starting from the crystal as relaxed in r²SCAN", "program": "VASP 6.6.1; our DFT code", "as_run": ["QSGW, by VASP on top of our DFT code's G₀W₀, on the structure that r²SCAN relaxed in our DFT code, without spin–orbit coupling or phonons. Starting from HSE06, the levels and orbitals are iterated in both G and the screening."], "by_quantity": ["band gap, least direct gap: QSGW"], "in_general": "Quasiparticle self-consistent GW iterates the levels and orbitals until they reproduce themselves, so it doesn't depend on the starting functional. Its screening lacks the attraction between electrons and holes and is too weak, so its gaps were 0.55 eV wider than measured ones on average over 154 crystals (Großmann and colleagues, 2025). Spin–orbit coupling and phonons, which both narrow gaps, are left out. Our DFT code calculates the first step and VASP the further cycles. Our own scripts extrapolate the first step in plane waves and k-points, add the cycles' change, corrected for their coarse mesh, and interpolate onto denser bands."}, "notes": ["QSGW, by VASP on top of our DFT code's G₀W₀, on the structure that r²SCAN relaxed in our DFT code, without spin–orbit coupling or phonons. Starting from HSE06, the levels and orbitals are iterated in both G and the screening.", "Spin–orbit coupling on Os can narrow the gap by tenths of an eV or more where its p or d states form a band edge, above all a degenerate one."], "values": {"band_gap_by_QSGW_in_eV": 0.77, "least_direct_gap_by_QSGW_in_eV": 0.83}, "structure": {"cell": {"a": 4.758}, "sites": [["Os", "4a", 0.1264, 0.1264, 0.1264], ["Si", "4a", 0.4145, 0.4145, 0.4145]], "relaxed_in": "r²SCAN", "starting_structure": "a measured one from the Crystallography Open Database"}, "notes_on_the_results": {"notes": ["Band gap by QSGW: 0.77 eV, indirect, from a point near k = (0.29, 0, 0) to a point near k = (0.4, 0.04, 0). At their nearest, the two edges' k-points lie 0.15 Å⁻¹ apart. The least direct gap is 0.83 eV, at a point near k = (0.33, 0, 0). Other k-points, in another valley or along a flat band, lie so near an edge in energy that whether the gap is direct is too close to tell. Here k is in the reciprocal axes of the conventional cell.", "Between the two edge states HSE06 gives a gap of 1.15 eV, one step of GW from it gives 0.91 and QSGW gives 0.77."], "on_the_method": {"caveats": ["The numerical error is about ±0.24 eV, its largest part from the wide broadening with which the cycles were run."], "uncertainty_of_the_calculation": {"band gap": "0.24 eV"}}}, "run_times": {"this_calculation": ["Our DFT code, G₀W₀@HSE06 quasiparticle energies with their ground state (8 atoms, 4×4×4 k-mesh, 285 bands, 100 eV screening cutoff): 3.3 min on 4 vCPUs (AMD EPYC).", "Our DFT code, G₀W₀@HSE06 quasiparticle energies with their ground state (8 atoms, 128 k-points, 285 bands, 100 eV screening cutoff): 7.5 min on 16 vCPUs (Intel Xeon).", "Our DFT code, G₀W₀@r²SCAN quasiparticle energies with their ground state, 4 runs (8 atoms, 4 k-points): from 14 s (285 bands, 100 eV screening cutoff) to 5.4 min (1,996 bands, 400 eV screening cutoff) on 4 vCPUs, summing to 7.2 min."]}}